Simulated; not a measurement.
{"formula": "MnAs2", "space_group": "Pnnm", "property": "orbital make-up of the electronic states", "method": {"name": "r²SCAN, with Löwdin's projections of the states", "program": "our DFT code", "known_error": "In our tests on 61 crystals, our DFT code and VASP agreed within 0.05 eV on a centre and 1 point on a share nine times in ten, but another choice of orbitals often changes a share by 10 to 60% of itself, and typically moves a centre by 0.1 eV, or by 0.3 for an early metal's d and 0.7 for a metal's p."}, "notes": ["Our DFT code projects the states on free atoms' orbitals, made orthogonal by Löwdin's method, and our own script averages over energy, so counts and shares are approximate.", "A shell's centre is the mean energy of the middle 80% of its filled states, over all its element's atoms, and its marks are the means around their 10% and 90% points. Its count includes its share of the bonds, so a formally empty shell has one too.", "Energies are from the Fermi level, and states are counted down to −12 eV, or −17 for As 4s and As 4p. A shell may have gaps between its marks, so its centre is a mean and needn't be a level. Weight in a distant band can pull a mark far out, and the centre too.", "Densities of states are of both spins, and are converged to about 5%, except beside narrow peaks and in dips. Those at the Fermi level are averaged over about 0.1 eV, so beside a steep edge they take in its tail.", "The rest of the states lies in shells that aren't named, such as most elements' outer s, or in no orbital, as between the atoms. Most metals' empty p shells aren't projected on, so their neighbours' counts and shares take in part of that weight.", "The remaining notes are on the crystal's structure and ground state.", "r²SCAN can give a metal moments that are too large, or that the real one lacks, and can choose the wrong order.", "r²SCAN's large moments on Mn made several metals' volumes over 5% too large in our tests."], "caution": "The crystal's structure or ground state is in some doubt; see the notes after the results.", "values": {"filled_shells": {"Mn 3d": {"electrons_per_atom": 5.5, "centre_eV": -3.27, "lower_mark_eV": -4.7, "upper_mark_eV": -1.7}, "As 4s": {"electrons_per_atom": 1.7, "centre_eV": -11.16, "lower_mark_eV": -13.1, "upper_mark_eV": -6.9}, "As 4p": {"electrons_per_atom": 3.6, "centre_eV": -3.36, "lower_mark_eV": -6.8, "upper_mark_eV": -1.2}}, "states_at_the_fermi_level_per_eV_per_atom": 0.31, "mean_states_per_eV_per_atom_in_ranges_from_the_fermi_level": {"−1.5 to 0 eV": 0.34, "−0.3 to 0 eV": 0.28, "0 to 0.3 eV": 0.36, "0 to 1.5 eV": 0.64}, "shares_at_the_fermi_level_percent": {"As 4p": 46, "Mn 3d": 45, "As 4s": 5, "the rest": 5}, "states_at_the_fermi_level_per_eV_per_atom_of_its_element": {"Mn 3d": 0.42, "As 4s": 0.021, "As 4p": 0.21}}, "structure": {"cell": {"a": 5.108, "b": 6.181, "c": 3.516}, "sites": [["Mn", "2a", 0, 0, 0], ["As", "4g", 0.1834, 0.3756, 0]], "relaxed_in": "r²SCAN", "starting_structure": "a calculated one from the Open Quantum Materials Database"}, "ground_state": {"method": "r²SCAN", "program": "our DFT code", "energy_above_hull_meV_per_atom": 21, "magnetic_order": "antiferromagnetic"}, "notes_on_the_results": {"notes": ["Within 1.5 eV of the Fermi level the density of states, per eV and atom and averaged over about 0.1 eV, is highest (0.93) at +1.00 eV. Within 1.5 eV of the Fermi level it is lowest (0.22) at −0.55 eV.", "The remaining notes are on the crystal's structure and ground state.", "The crystal's relaxation moved far from the starting structure.", "In its magnetic order, a distortion strains the crystal by up to 0.3%, which is averaged out in the structure that is given."]}, "run_times": {"this_property": ["Our DFT code, r²SCAN single point with density of states (12 atoms, 250 k-points, 1,539-point k-mesh for the density of states, spin-polarised): 1.8 min on 16 vCPUs (AMD EPYC)."]}}